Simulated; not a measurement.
{"formula": "K3EuSb2O6", "space_group": "P-3m1", "property": "effective masses", "method": {"name": "r²SCAN without spin–orbit coupling or phonons, as the bare bands' conductivity masses, averaged over each edge's carriers at 300 K", "program": "The DFT code and BoltzTraP2 26.3.1"}, "notes": ["A carrier's mass is the harmonic mean over directions.", "The distance to the next band is the least at one k-point, among the states within 0.1 eV of the edge.", "A density-of-states mass is that of one band with both spins which would hold as many carriers.", "Spin–orbit coupling on its heavy atoms can change the masses markedly.", "The moments are held in their order, which a real crystal may have lost at 300 K. Another order, even of nearly the same energy, can halve or double a heavy mass.", "The remaining notes are on the crystal's structure and ground state.", "r²SCAN puts Eu's filled 4f levels too high, which narrows the gap of a compound of divalent Eu or closes it, and its volume can be 5% too small. It also binds trivalent Eu too weakly, by about 0.6 eV for each Eu atom beyond its usual error, in our test against measurement.", "Beside the open 4f shell of trivalent Ce, Eu or Yb, the gap in r²SCAN usually opens at the 4f levels, and was 4 to 8 times too narrow in our tests on five oxides.", "r²SCAN can choose the wrong magnetic order, or give one to a crystal that really has none."], "caution": "Some of these results are doubtful; see the notes after them.", "structure": {"cell": {"a": 6.125, "c": 7.106}, "sites": [["K", "1a", 0, 0, 0], ["K", "2d", "1/3", "2/3", 0.3566], ["Eu", "1b", 0, 0, 0.5], ["Sb", "2d", "1/3", "2/3", 0.8267], ["O", "6i", 0.1745, 0.8255, 0.694]], "relaxed_in": "r²SCAN", "starting_structure": "a guess, made by putting other elements into another crystal's structure, and relaxing or resizing it with learned potentials"}, "values": {"electron_mass_mₑ": 7.0, "electron_masses_by_direction_mₑ": {"in the ab plane": 5.0, "along c": 34}, "electron_density_of_states_mass_mₑ": 5.2, "effective_density_of_conduction_states_at_300_K_per_cm3": 3e+20, "conduction_bottom_at": "H", "distance_to_the_next_conduction_band_of_its_spin_eV": 2.56, "distance_to_the_conduction_bottom_of_the_other_spin_eV": 2.62, "hole_mass_mₑ": 4.1, "hole_masses_by_direction_mₑ": {"in the ab plane": 3.8, "along c": 5.0}, "hole_density_of_states_mass_mₑ": 6.0, "effective_density_of_valence_states_at_300_K_per_cm3": 3.7e+20, "valence_top_at": "M", "distance_to_the_next_valence_band_of_its_spin_eV": 0.0, "distance_to_the_valence_top_of_the_other_spin_eV": 0.17}, "ground_state": {"method": "r²SCAN", "program": "dft", "energy_above_hull_meV_per_atom": 0, "magnetic_order": "ferromagnetic", "kind_of_order_is_decided_in_this_method": false}, "notes_on_the_results": {"notes": ["HSE06 puts the valence top at Γ, so the holes' masses may differ from these.", "The gap of these bands, 0.58 eV, is well under HSE06's, 2.72, so their edges may be other states than the real ones, or have other shapes.", "The remaining notes are on the crystal's structure and ground state.", "Its Eu has a moment of about 6 μB, which marks it as trivalent, or nearly so. The real trivalent ion has no moment in its ground state, since its orbital moment, which is left out here, cancels its spin. r²SCAN also puts its one empty majority-spin 4f level at or just above the Fermi level, which closes any real gap or makes it far too narrow.", "The magnetic order is undecided, since the lowest states are too close to rank with confidence.", "The gap depends on the order: in r²SCAN and on the same k-points, another state, with opposed spins and no net moment, has a gap that is 0.07 eV wider."], "on_the_method": {"known_error": "We have no test on magnets or on bands as narrow as its electrons' and holes', whose masses depend strongly on the functional, and whose real carriers often hop as small polarons."}}, "run_times": {"this_property": ["r²SCAN single point with band energies, 5 runs (12 atoms, 6×6×6 k-mesh, spin-polarised): from 12 s (bands at 106 k-points) to 39 s (bands at 320 k-points) on 16 vCPUs, summing to 1.9 min.", "BoltzTraP2, band interpolation and Boltzmann transport (12 atoms, 5 bands, 329 irreducible k-points): 4 s on 4 vCPUs (AMD EPYC).", "Together these used 31 vCPU-minutes."]}}